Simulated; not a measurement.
{"material": "amorphous SiO₂/largely crystalline HfO₂ with an oxide layer of 50% Ce and 50% Te", "family": "dipole layers between amorphous silica and largely crystalline hafnia", "design": {"dopant": "Ce", "codopant": "Te", "share": 50}, "added_cations_1e14_per_cm2": {"Ce": 3.63, "Te": 3.63}, "method": "Learned potentials made this structure. NEP89 quenched the two films, and PET-MAD relaxed them, and then, with every mass set to 25 u, melted the middle of the stack at 5000 K, held it at 3200 K for 4.5 ps, cooled it to 1400 K in 9 ps and then to 100 K, and relaxed it. r²SCAN at 500 eV (PAW, Γ point, dipole correction) then relaxed it for up to 12 steps, towards 0.12 eV/Å. Atoms tagged 0 stayed where the potentials put them, and those tagged 2 moved as one body. The undoped stacks' and crystalline oxides' values were calculated beforehand in the DFT code, with the same PAW files. A threshold shift is the vacuum step of a blank, which is the same stack with a layer of HfO₂, less this stack's.", "check_against_measurements": "This method missed its check: for six elements, differences between mean shifts were 0.32 V off, where 0.25 was allowed and predicting no change gives 0.44. That supports a large change's direction, and not its size. The other quantities are unchecked. No measured shift was compared for Ce. No measured shift was compared for Te.", "limits": "There is no silicon channel, gate metal or fixed charge, and the layer was put at the interface by hand. The potentials have no explicit long-range electrostatics. PET-MAD's energies favour large dipoles more than r²SCAN's do, so it probably exaggerates differences between layers. The slab's free faces can set its gap. The melt's height is fixed by an assumed volume for each oxide, which the added thickness mostly repeats.", "note": "This is one small glass. Its step scatters from glass to glass by 0.6 to 1.2 V, depending on the layer, so only the mean of many is a prediction. A state's shares are as the DFT code divides it among the atoms, and another division would give other shares.", "zero_of_the_shifts": "The blank only adds HfO₂ to HfO₂, which should shift nothing, yet its vacuum step lies 0.26 ± 0.05 V from that of the stack with no layer, for an unknown cause. So the zero of these shifts is unsure by about that much, and those from the blank were mostly more negative than the measured ones.", "threshold_shift_of_all_cells_V": {"mean": -0.607, "standard_error": 0.07, "cells": 121, "mean_from_the_stack_with_no_layer": -0.352}, "r2SCAN": {"vacuum_step_hafnia_less_silica_eV": -2.183, "slab_gap_eV": 1.819, "highest_filled_state_shares": {"O": 0.81, "Si": 0.01, "Hf": 0.01, "Ce": 0.03, "Te": 0.15}, "lowest_empty_state_shares": {"O": 0.04, "Si": 0.0, "Hf": 0.0, "Ce": 0.96, "Te": 0.0}, "threshold_shift_V": 0.358, "largest_force_left_eV_per_angstrom": 0.082, "dopants": {"Ce": {"effective_coordination_number": 4.74, "oxygen_bond_angstrom": 2.2, "share_of_its_oxygens_on_Si": 0.45, "share_of_its_oxygens_on_Hf": 0.59}, "Te": {"effective_coordination_number": 3.09, "oxygen_bond_angstrom": 1.903, "share_of_its_oxygens_on_Si": 0.15, "share_of_its_oxygens_on_Hf": 0.69}}, "Si_O_Si_bridges": 41, "oxygens_on_one_Si": 14, "O_O_bonds": 0}, "structure_from_the_learned_potentials": {"cell_angstrom": [10.5, 10.5, 30.0], "elements": "O Si O O O O O O Si Si O O O Si O O O Si O O Si O O O Si Si O Si Si Si Si O O O O O O Si Si O Si O Si O O O O O Si Si O O O Si O O O Si O O Si O Si O O Si Si O O O O O Hf O O O Hf O O O O O O O O O Hf O Hf O O O O O O O Hf O O O O O Hf O Hf O O O Hf O Hf Hf Hf O O O Hf O Hf Hf O O O Hf Hf O Hf O Hf O O Hf O O O Hf O Hf Hf Hf O Hf O O Ce Te O O O O O Ce O O O O O Te Ce Te Ce O O O O O O Te", "tags": "110000110001111101010001101100011000100010010101110001001001010101101000212111222211222212122122111221111212222212121111211221222122111112122111111111111111111111111111", "positions_angstrom": [[9.478, 3.856, 12.104], [0.74, 1.19, 9.355], [7.84, 9.416, 5.76], [8.157, 5.403, 7.55], [1.144, 0.239, 6.007], [3.814, 4.537, 5.748], [6.206, 8.892, 10.601], [6.785, 0.821, 9.769], [5.002, 1.686, 6.283], [2.759, 5.348, 6.71], [5.724, 2.92, 5.537], [5.204, 2.111, 13.056], [4.266, 10.444, 9.716], [3.131, 0.215, 10.858], [7.131, 4.774, 11.671], [3.289, 9.639, 12.043], [7.448, 3.324, 9.058], [8.7, 5.101, 11.434], [1.737, 1.59, 8.129], [3.065, 0.759, 14.378], [8.158, 5.497, 5.922], [0.932, 2.723, 5.809], [3.029, 6.828, 6.129], [9.171, 5.092, 9.882], [9.611, 8.115, 11.82], [9.995, 9.21, 8.813], [9.737, 8.548, 10.254], [0.384, 3.143, 11.708], [6.322, 9.556, 6.326], [4.019, 7.942, 6.744], [8.679, 4.283, 8.6], [5.334, 5.756, 10.058], [5.538, 6.622, 12.563], [1.177, 5.092, 6.609], [6.14, 9.698, 7.944], [0.122, 8.522, 5.764], [9.416, 8.138, 18.976], [4.744, 5.787, 8.606], [5.435, 4.437, 5.991], [9.903, 0.354, 8.862], [5.627, 5.369, 11.592], [5.652, 0.36, 5.666], [0.051, 3.935, 6.387], [5.334, 2.844, 10.344], [9.838, 3.474, 7.782], [3.256, 1.783, 11.388], [8.956, 8.503, 7.8], [0.58, 8.266, 12.477], [4.671, 1.11, 14.23], [6.267, 2.235, 9.183], [4.578, 7.365, 8.181], [5.369, 8.294, 5.913], [9.338, 4.465, 5.433], [4.619, 7.706, 15.721], [8.583, 6.984, 5.522], [2.973, 9.179, 6.654], [0.314, 2.494, 10.225], [1.333, 9.26, 6.611], [5.412, 1.902, 7.828], [1.544, 4.327, 11.768], [9.041, 8.372, 6.178], [4.514, 6.358, 16.62], [1.845, 1.586, 6.51], [1.613, 0.184, 10.287], [5.596, 4.886, 7.554], [4.518, 2.727, 11.73], [5.84, 10.004, 9.506], [3.397, 1.702, 6.1], [8.066, 10.492, 15.282], [3.217, 5.222, 8.293], [0.969, 8.95, 8.168], [6.674, 5.241, 5.293], [6.492, 7.854, 24.281], [0.871, 7.639, 15.244], [10.449, 6.115, 24.654], [1.113, 2.409, 20.145], [6.183, 10.061, 16.015], [8.932, 0.92, 19.173], [2.39, 9.611, 24.702], [5.195, 9.603, 24.651], [2.709, 4.356, 22.878], [10.49, 4.367, 22.691], [6.983, 9.799, 17.759], [4.284, 9.119, 16.524], [2.391, 6.105, 24.696], [7.965, 0.857, 22.89], [6.491, 0.854, 24.278], [7.637, 9.608, 24.707], [0.341, 4.187, 20.574], [10.496, 0.858, 22.694], [7.13, 5.892, 17.466], [10.441, 2.618, 24.645], [2.715, 0.856, 22.886], [0.973, 9.332, 17.336], [5.246, 7.848, 22.693], [7.968, 7.861, 22.897], [7.94, 9.541, 19.409], [7.086, 3.225, 17.568], [2.965, 3.346, 14.042], [5.238, 4.353, 22.685], [2.385, 2.61, 24.696], [1.523, 2.694, 16.56], [4.906, 0.876, 20.529], [9.279, 9.583, 21.11], [1.467, 2.021, 14.7], [10.498, 7.872, 22.702], [9.62, 4.262, 18.869], [7.962, 4.362, 22.884], [3.829, 6.105, 23.168], [7.632, 2.607, 24.696], [9.08, 6.111, 23.181], [1.241, 4.36, 24.274], [3.079, 6.038, 18.802], [5.244, 0.85, 22.69], [3.934, 9.548, 21.054], [5.194, 6.099, 24.646], [5.312, 7.994, 20.579], [3.649, 7.695, 14.401], [0.228, 8.067, 20.53], [8.452, 6.18, 19.0], [5.19, 2.606, 24.643], [0.742, 4.574, 14.484], [2.001, 5.429, 17.278], [1.247, 7.861, 24.284], [1.242, 0.86, 24.279], [4.461, 6.061, 20.935], [3.831, 9.606, 23.173], [7.637, 6.104, 24.705], [9.075, 2.611, 23.171], [7.257, 4.702, 20.012], [10.447, 9.619, 24.665], [3.826, 2.607, 23.167], [9.216, 2.693, 21.091], [7.123, 7.532, 19.833], [9.697, 6.164, 20.82], [8.041, 2.832, 19.264], [8.457, 8.962, 12.597], [6.487, 4.355, 24.273], [10.451, 0.93, 20.582], [9.084, 9.611, 23.185], [2.716, 7.859, 22.889], [5.37, 4.188, 20.563], [4.05, 2.674, 21.087], [2.013, 5.023, 20.115], [2.062, 9.013, 13.785], [5.848, 4.631, 16.956], [5.468, 10.221, 13.858], [9.797, 2.305, 15.201], [9.802, 6.432, 17.223], [4.238, 7.789, 18.939], [4.747, 4.591, 18.605], [6.287, 8.574, 12.724], [3.952, 0.662, 18.824], [9.093, 6.559, 11.981], [6.153, 8.09, 15.202], [0.381, 0.062, 14.53], [0.67, 2.031, 12.811], [10.15, 8.247, 16.51], [2.794, 9.49, 18.559], [2.266, 4.966, 13.44], [0.371, 4.381, 16.71], [6.358, 2.283, 20.169], [1.721, 7.51, 19.347], [6.364, 9.89, 20.551], [1.19, 9.894, 20.233], [4.421, 4.345, 12.052], [5.308, 1.371, 15.689], [9.178, 0.914, 14.087]]}, "structure_after_r2SCAN": {"cell_angstrom": [10.5, 10.5, 30.0], "elements": "O Si O O O O O O Si Si O O O Si O O O Si O O Si O O O Si Si O Si Si Si Si O O O O O O Si Si O Si O Si O O O O O Si Si O O O Si O O O Si O O Si O Si O O Si Si O O O O O Hf O O O Hf O O O O O O O O O Hf O Hf O O O O O O O Hf O O O O O Hf O Hf O O O Hf O Hf Hf Hf O O O Hf O Hf Hf O O O Hf Hf O Hf O Hf O O Hf O O O Hf O Hf Hf Hf O Hf O O Ce Te O O O O O Ce O O O O O Te Ce Te Ce O O O O O O Te", "tags": "110000110001111101010001101100011000100010010101110001001001010101101000212111222211222212122122111221111212222212121111211221222122111112122111111111111111111111111111", "positions_angstrom": [[9.515, 3.852, 12.122], [0.752, 1.18, 9.356], [7.84, 9.416, 5.76], [8.157, 5.403, 7.55], [1.144, 0.239, 6.007], [3.814, 4.537, 5.748], [6.3, 8.916, 10.644], [6.818, 0.822, 9.759], [5.002, 1.686, 6.283], [2.759, 5.348, 6.71], [5.724, 2.92, 5.537], [5.282, 2.05, 13.03], [4.309, 10.419, 9.745], [3.162, 0.228, 10.86], [7.16, 4.802, 11.691], [3.319, 9.668, 12.066], [7.448, 3.324, 9.058], [8.732, 5.093, 11.441], [1.737, 1.59, 8.129], [3.211, 0.788, 14.475], [8.158, 5.497, 5.922], [0.932, 2.723, 5.809], [3.029, 6.828, 6.129], [9.184, 5.079, 9.889], [9.759, 8.072, 11.806], [9.995, 9.21, 8.813], [9.79, 8.517, 10.245], [0.428, 3.146, 11.716], [6.322, 9.556, 6.326], [4.019, 7.942, 6.744], [8.679, 4.283, 8.6], [5.338, 5.751, 10.062], [5.564, 6.679, 12.54], [1.177, 5.092, 6.609], [6.14, 9.698, 7.944], [0.122, 8.522, 5.764], [9.863, 8.405, 19.07], [4.744, 5.787, 8.606], [5.435, 4.437, 5.991], [9.903, 0.354, 8.862], [5.654, 5.396, 11.595], [5.652, 0.36, 5.666], [0.051, 3.935, 6.387], [5.355, 2.832, 10.343], [9.838, 3.474, 7.782], [3.291, 1.787, 11.399], [8.956, 8.503, 7.8], [0.754, 8.141, 12.401], [4.819, 1.07, 14.254], [6.278, 2.228, 9.172], [4.578, 7.365, 8.181], [5.369, 8.294, 5.913], [9.338, 4.465, 5.433], [4.843, 7.802, 15.849], [8.583, 6.984, 5.522], [2.973, 9.179, 6.654], [0.328, 2.475, 10.247], [1.333, 9.26, 6.611], [5.412, 1.902, 7.828], [1.564, 4.351, 11.764], [9.041, 8.372, 6.178], [4.795, 6.536, 16.871], [1.845, 1.586, 6.51], [1.646, 0.184, 10.284], [5.596, 4.886, 7.554], [4.57, 2.714, 11.738], [5.884, 9.996, 9.518], [3.397, 1.702, 6.1], [8.266, 10.36, 15.14], [3.217, 5.222, 8.293], [0.969, 8.95, 8.168], [6.674, 5.241, 5.293], [6.99, 8.133, 24.407], [0.877, 7.558, 15.121], [10.946, 6.394, 24.78], [1.572, 2.67, 20.301], [6.482, 10.112, 16.063], [9.365, 1.192, 19.275], [2.888, 9.891, 24.827], [5.693, 9.882, 24.776], [3.207, 4.635, 23.003], [10.987, 4.646, 22.817], [7.407, 10.001, 17.786], [4.61, 9.239, 16.644], [2.889, 6.385, 24.821], [8.463, 1.136, 23.016], [6.989, 1.134, 24.403], [8.135, 9.887, 24.833], [0.813, 4.454, 20.692], [10.994, 1.138, 22.82], [7.496, 6.172, 17.638], [10.939, 2.898, 24.771], [3.213, 1.136, 23.012], [1.555, 9.19, 17.162], [5.744, 8.127, 22.818], [8.465, 8.14, 23.022], [8.37, 9.815, 19.454], [7.54, 3.512, 17.704], [3.058, 3.371, 14.013], [5.736, 4.632, 22.81], [2.883, 2.89, 24.822], [1.667, 2.769, 16.595], [5.342, 1.138, 20.632], [9.733, 9.862, 21.221], [1.586, 2.051, 14.735], [10.995, 8.152, 22.827], [10.07, 4.5, 18.992], [8.459, 4.642, 23.01], [4.327, 6.385, 23.294], [8.13, 2.887, 24.822], [9.577, 6.39, 23.306], [1.739, 4.639, 24.4], [3.514, 6.285, 18.895], [5.742, 1.129, 22.815], [4.391, 9.829, 21.194], [5.692, 6.378, 24.772], [5.75, 8.276, 20.695], [3.763, 7.714, 14.641], [0.658, 8.344, 20.624], [8.865, 6.441, 19.152], [5.688, 2.886, 24.769], [0.868, 4.523, 14.532], [2.352, 5.599, 17.445], [1.745, 8.14, 24.41], [1.74, 1.139, 24.405], [4.932, 6.338, 21.07], [4.328, 9.886, 23.299], [8.135, 6.383, 24.831], [9.573, 2.891, 23.297], [7.712, 4.964, 20.158], [10.945, 9.898, 24.791], [4.323, 2.886, 23.292], [9.67, 2.959, 21.213], [7.571, 7.819, 19.958], [10.154, 6.442, 20.936], [8.482, 3.09, 19.407], [8.676, 8.988, 12.613], [6.985, 4.635, 24.398], [10.884, 1.199, 20.695], [9.581, 9.891, 23.311], [3.214, 8.138, 23.015], [5.82, 4.453, 20.706], [4.509, 2.94, 21.216], [2.494, 5.26, 20.242], [2.196, 8.952, 13.772], [6.274, 4.878, 17.116], [5.559, 10.157, 13.873], [9.951, 2.142, 15.201], [10.161, 6.614, 17.374], [4.666, 8.058, 19.073], [5.183, 4.802, 18.756], [6.51, 8.568, 12.761], [4.443, 0.853, 18.908], [9.121, 6.559, 11.992], [6.362, 8.108, 15.259], [0.557, -0.014, 14.448], [0.774, 2.06, 12.834], [10.489, 8.346, 16.539], [3.213, 9.717, 18.586], [2.323, 4.968, 13.411], [0.729, 4.581, 16.813], [6.8, 2.553, 20.292], [2.172, 7.755, 19.491], [6.811, 10.175, 20.608], [1.58, 10.18, 20.168], [4.487, 4.336, 12.078], [5.582, 1.377, 15.654], [9.373, 0.838, 13.99]]}, "run_times": ["melt and quench of 2 cells with the learned potential PET-MAD, 64 runs (168 atoms): 3,313 to 7,117 s each on 4 vCPUs (AMD EPYC).", "r²SCAN relaxation, 127 runs (168 atoms): 425 to 18,325 s each on 16 vCPUs (AMD EPYC, Intel Xeon).", "HSE06 single point, 4 runs (168 atoms): 764 to 3,109 s each on 16 vCPUs (AMD EPYC, Intel Xeon)."]}